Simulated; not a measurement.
{"formula": "HgCdPBr", "space_group": "Pmma", "property": "electric field gradients and quadrupole couplings", "method": {"name": "r²SCAN+rVV10", "program": "dft", "known_error": "These runs use's own PAW data, which differ from the ground state's."}, "notes": ["The gradients are for atoms at rest. Vzz is the tensor's principal value of largest size. A coupling is the size of eQVzz/h, for the isotope's tabulated quadrupole moment Q (Stone, IAEA, INDC(NDS)-0833, 2021). A site's number counts its element's sites in the structure's order.", "Spin–orbit coupling is left out, which can move the gradients at and beside Hg. In our tests it moved some heavy elements' by next to nothing, and Bi's in Bi₂Se₃ by over half.", "The remaining notes are on the crystal's structure and ground state.", "The gap in r²SCAN+rVV10 is typically 20 to 30% too narrow, by our tests."], "caution": "Some of these results are doubtful; see the notes after them.", "values": {"sites": {"Hg1": {"Vzz_1e21_V_per_m2": -85.4, "asymmetry": 0.03, "Vzz_axis": "towards a neighbouring P", "isotope": "201Hg", "quadrupole_coupling_size_MHz": 799, "highest_NQR_line_MHz": 400}, "Hg2": {"Vzz_1e21_V_per_m2": -84.0, "asymmetry": 0.07, "Vzz_axis": "along a (towards a neighbouring P)", "isotope": "201Hg", "quadrupole_coupling_size_MHz": 786, "highest_NQR_line_MHz": 393}, "Cd": {"Vzz_1e21_V_per_m2": -18.5, "asymmetry": 0.62}, "P": {"Vzz_1e21_V_per_m2": -2.23, "asymmetry": 0.84}, "Br1": {"Vzz_1e21_V_per_m2": -18.0, "asymmetry": 0.11, "isotope": "79Br", "quadrupole_coupling_size_MHz": 134, "highest_NQR_line_MHz": 67.4}, "Br2": {"Vzz_1e21_V_per_m2": -14.0, "asymmetry": 0.15, "isotope": "79Br", "quadrupole_coupling_size_MHz": 104, "highest_NQR_line_MHz": 52.3}}}, "structure": {"cell": {"a": 10.649, "b": 4.551, "c": 9.537}, "sites": [["Hg", "2a", 0, 0, 0], ["Hg", "2e", 0.25, 0, 0.2608], ["Cd", "4j", 0.0684, 0.5, 0.7128], ["P", "4i", 0.0249, 0, 0.2518], ["Br", "2f", 0.25, 0.5, 0.5129], ["Br", "2f", 0.25, 0.5, 0.9313]], "relaxed_in": "r²SCAN+rVV10", "starting_structure": "a calculated one, made by putting other elements into a structure from the Materials Project or the Crystallography Open Database and relaxing it with the learned potential PET-OMat"}, "ground_state": {"method": "r²SCAN+rVV10", "program": "dft", "energy_above_hull_meV_per_atom": 47, "magnetic_order": "none"}, "notes_on_the_results": {"notes": ["We haven't compared a gradient at Hg1 and Hg2 with measurement, so the known error doesn't cover it.", "Where the asymmetry is near 1, Vzz's sign and axis say little."]}, "run_times": {"this_property": ["r²SCAN+rVV10 single point with electric field gradients (16 atoms, 84 k-points): 75 s on 4 vCPUs (Intel Xeon)."]}}